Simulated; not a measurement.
{"formula": "PdSO4", "space_group": "C2/c", "property": "Seebeck coefficient against doping and temperature", "of": {"carriers": "holes"}, "method": {"name": "Boltzmann equation at a constant relaxation time, on HSE06's bands with spin–orbit coupling, as our own script fitted them to its levels and r²SCAN's", "program": "The DFT code and BoltzTraP2 26.3.1"}, "notes": ["BoltzTraP2 interpolated the bands from 136 k-points that symmetry leaves distinct, and misses further points near the edges by about 1 meV.", "Each mass is that of one parabolic band with as many holes and the same conductivity or Seebeck coefficient.", "The values without an axis are for grains of all orientations side by side. In so low a symmetry the axes are the conductivity's principal ones, which are found anew at each doping and temperature.", "While one sign of carrier conducts, the coefficient depends on how the relaxation time changes with energy, and not on its length. The second set of values has scattering in proportion to the density of states, which in doped crystals missed measurements by more, nearly always falling short, and sometimes had the wrong sign.", "Doping only moves the Fermi level in the static crystal's bands, which is crude at 10²¹ per cm³. Phonon drag and polarons are left out, and whether the crystal can be so doped or so heated isn't calculated.", "The remaining notes are on the crystal's structure and ground state.", "In our tests on compounds of Rh, Ir, Pd, Pt or Au with oxygen or a halogen, the gap in r²SCAN was typically 30 to 50% narrower than HSE06's, which may itself be too wide."], "caution": "Some of these results are doubtful; see the notes after them.", "structure": {"cell": {"a": 7.471, "b": 6.02, "c": 7.691, "beta": 99.67}, "sites": [["Pd", "4c", 0.25, 0.25, 0], ["S", "4e", 0, 0.0779, 0.25], ["O", "8f", 0.0135, 0.2173, 0.0932], ["O", "8f", 0.1682, 0.0577, 0.7856]], "relaxed_in": "r²SCAN", "starting_structure": "a calculated one from the Materials Project"}, "values": {"net_doping_per_cm3": [1e+18, 1e+19, 1e+20, 1e+21], "seebeck_coefficient_microvolt_per_K": {"300 K": [759, 560, 363, 172], "600 K": [809, 610, 412, 212], "900 K": [832, 634, 435, 235]}, "seebeck_coefficient_with_scattering_by_density_of_states_microvolt_per_K": {"300 K": [708, 510, 316, 147], "600 K": [786, 587, 389, 193], "900 K": [818, 620, 422, 223]}, "seebeck_coefficient_by_axis_microvolt_per_K": {"best conducting": {"300 K": [764, 566, 368, 175], "600 K": [807, 608, 410, 208], "900 K": [826, 628, 429, 228]}, "second": {"300 K": [766, 568, 370, 178], "600 K": [812, 614, 415, 214], "900 K": [834, 636, 437, 237]}, "third": {"300 K": [699, 501, 304, 117], "600 K": [806, 608, 411, 226], "900 K": [868, 670, 472, 279]}}, "conductivity_over_relaxation_time_1e18_per_ohm_m_s": {"300 K": [0.0056, 0.056, 0.56, 5.4], "600 K": [0.0045, 0.045, 0.45, 4.3], "900 K": [0.0035, 0.035, 0.35, 3.3]}, "conductivity_over_relaxation_time_by_axis_1e18_per_ohm_m_s": {"best conducting": {"300 K": [0.0099, 0.099, 0.99, 9.7], "600 K": [0.0081, 0.081, 0.81, 7.7], "900 K": [0.0062, 0.062, 0.62, 5.8]}, "second": {"300 K": [0.0054, 0.054, 0.54, 5.3], "600 K": [0.0045, 0.045, 0.45, 4.3], "900 K": [0.0036, 0.036, 0.35, 3.4]}, "third": {"300 K": [0.0016, 0.015, 0.15, 1.1], "600 K": [0.00093, 0.0093, 0.092, 0.83], "900 K": [0.00079, 0.0079, 0.079, 0.76]}}, "fermi_level_below_the_valence_band_top_eV": {"300 K": [-0.16, -0.1, -0.04, 0.03], "600 K": [-0.38, -0.26, -0.14, -0.01], "900 K": [-0.62, -0.44, -0.26, -0.07]}, "conductivity_mass_in_electron_masses": {"300 K": [5.0, 5.0, 5.0, 5.3], "600 K": [6.2, 6.2, 6.3, 6.6], "900 K": [8.0, 8.0, 8.1, 8.5]}, "seebeck_mass_in_electron_masses": {"300 K": [7.8, 7.8, 7.8, 7.5], "600 K": [5.7, 5.7, 5.7, 5.3], "900 K": [4.6, 4.6, 4.6, 4.3]}, "highest_power_factor_over_relaxation_time_1e10_W_per_m_K2_s": {"300 K": 16, "600 K": 19, "900 K": 18}, "doping_at_that_power_factor_per_cm3": {"300 K": 1e+21, "600 K": 1e+21, "900 K": 1e+21}, "seebeck_coefficient_at_that_power_factor_microvolt_per_K": {"300 K": 172, "600 K": 212, "900 K": 235}, "gap_of_these_bands_eV": 3.15}, "ground_state": {"method": "r²SCAN", "program": "dft", "energy_above_hull_meV_per_atom": 9, "magnetic_order": "none"}, "notes_on_the_results": {"notes": ["The holes are so heavy that they may hop rather than move in bands, which the calculation assumes.", "The bands are r²SCAN's, corrected by a fit to HSE06's own levels at 43 k-points. Near the edges the fit misses a point that is left out of it by about 2 meV, on average.", "The bands have a gap of 3.15 eV, against a gap of 1.45 eV in r²SCAN with spin–orbit coupling.", "Within 0.3 eV of their top, the valence bands have maxima at Γ (one valley), at the zone-boundary point k = (1, 0, 0) (one valley), at Γ (one valley, 0.20 eV lower) and at the zone-boundary point k = (0.5, 0.5, 0) (2 valleys, 0.22 eV lower). Here k is in the reciprocal axes of the conventional cell. Valleys with a barrier of under 15 meV between them count as one.", "The highest power factor is sought among the dopings of 10¹⁷ to 10²¹ per cm³ that give the coefficient the carriers' own sign, and leave the Fermi level within 0.5 eV of the gap. At 300, 600 and 900 K it is still rising at one of those limits.", "The remaining notes are on the crystal's structure and ground state.", "The crystal lies 9 meV per atom above another structure of this formula, one from OQMD in space group P4_2/m."], "on_the_method": {"known_error": "In our only tests with gaps over 1 eV in r²SCAN, on three oxides and TiCoSb, whose gaps reach 2.2 eV, it fell short of all 14 measured coefficients, typically by a third."}}, "run_times": {"this_property": ["r²SCAN+SOC single point with band energies, 3 runs (12 atoms, 63 k-points): from 8 s (bands at 12 k-points) to 21 s (bands at 91 k-points) on 16 vCPUs (AMD EPYC), summing to 46 s.", "Gaussian-process model of a hybrid's correction to the bands, 3 runs: 2 s each on 4 vCPUs (AMD EPYC), summing to 6 s.", "HSE06+SOC single point with band energies, 2 runs (12 atoms, 30 k-points, light settings): 87 s (bands at 13 k-points) and 95 s (bands at 18 k-points) on 16 vCPUs (AMD EPYC).", "BoltzTraP2, band interpolation and Boltzmann transport (12 atoms, 8 bands, 136 irreducible k-points): 6 s on 4 vCPUs (AMD EPYC).", "BoltzTraP2, band interpolation and search for valleys (12 atoms, 8 bands, 136 irreducible k-points): 3 s on 4 vCPUs (AMD EPYC).", "Together these used 62 vCPU-minutes."]}}